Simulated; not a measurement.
{"formula": "Cu2Ge", "space_group": "Pnma", "property": "plasma frequency and Fermi velocity", "method": {"name": "r²SCAN", "program": "The DFT code and BoltzTraP2 26.3.1", "known_error": "In our tests on 28 metals, its plasma frequencies missed the measured ones by 13% in the median and were mostly too high, most of all in the magnets Fe and FeSn, at 1.7 and 2.6 times the measured."}, "notes": ["BoltzTraP2 interpolated the bands from 3971 irreducible k-points. The sums over the Fermi surface are at 300 K, without spin–orbit coupling. The plasma frequency is Drude's, unscreened. All electrons are taken to have one mean free path λ, which isn't calculated. Correlations that make electrons heavier are left out."], "caution": "The crystal's structure or ground state is in some doubt; see the notes after the results.", "structure": {"cell": {"a": 5.782, "b": 3.649, "c": 7.519}, "sites": [["Cu", "4c", 0.1141, 0.25, 0.2386], ["Cu", "4c", 0.1149, 0.25, 0.5844], ["Ge", "4c", 0.166, 0.25, 0.9103]], "relaxed_in": "r²SCAN", "starting_structure": "a calculated one from the Alexandria database"}, "values": {"plasma_frequency_eV": 6.76, "rms_fermi_velocity_1e5_m_per_s": 8.87, "resistivity_times_mean_free_path_1e-16_ohm_m2": 10.0, "lowest_plasma_frequency_eV": 6.0, "highest_plasma_frequency_eV": 7.28, "resistivity_times_mean_free_path_along_best_axis_1e-16_ohm_m2": 8.83, "resistivity_times_mean_free_path_along_worst_axis_1e-16_ohm_m2": 12.9}, "ground_state": {"method": "r²SCAN", "program": "dft", "energy_above_hull_meV_per_atom": 117, "magnetic_order": "none"}, "notes_on_the_results": {"notes": ["The plasma frequency is 7.28 eV along b, 6.94 along a and 6.00 along c, with a root mean square of 6.76. On their own k-mesh, these sums have 0.29 states per eV and atom at the Fermi level.", "The resistivity times λ is 8.83 × 10⁻¹⁶ Ω m² along b, 9.28 along a and 12.9 along c, with a harmonic mean of 10.0.", "The remaining notes are on the crystal's structure and ground state.", "Another structure of this formula, one from Alexandria in space group P4/nmm, lies 36 meV per atom below the crystal."]}, "run_times": {"this_property": ["r²SCAN single point with band energies, 14 runs (12 atoms, 280 k-points): from 10 s (bands at 96 k-points) to 30 s (bands at 794 k-points) on 16 vCPUs (AMD EPYC), summing to 5.2 min.", "BoltzTraP2, band interpolation and Boltzmann transport, 4 runs (12 atoms): from 15 s (8 bands, 96 irreducible k-points) to 21 s (9 bands, 1,443 irreducible k-points) on 4 vCPUs (AMD EPYC), summing to 70 s.", "BoltzTraP2, band interpolation and Boltzmann transport (12 atoms, 9 bands, 3,971 irreducible k-points): 62 s on 32 vCPUs (AMD EPYC).", "Together these used 2.0 vCPU-hours."]}}